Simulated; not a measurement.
{"formula": "Rb3PbMg2Cl9", "space_group": "P-3m1", "property": "band gap", "method": {"name": "HSE06, without phonons or spin–orbit coupling, but for the values that name the coupling", "program": "dft", "known_error": "In our tests on ten halides of Tl or Pb, HSE06 without spin–orbit coupling missed the measured gap by 0.3 eV on average, either way."}, "notes": ["The change that spin–orbit coupling makes to the gap is from HSE06 made self-consistent with it.", "In our tests on five halides of Tl or Pb, HSE06's gap with the coupling was 0.4 to 1.0 eV narrower than the measured one."], "structure": {"cell": {"a": 7.27, "c": 9.103}, "sites": [["Rb", "1a", 0, 0, 0], ["Rb", "2d", "1/3", "2/3", 0.3195], ["Pb", "1b", 0, 0, 0.5], ["Mg", "2d", "1/3", "2/3", 0.8487], ["Cl", "3e", 0.5, 0, 0], ["Cl", "6i", 0.1755, 0.8245, 0.6882]], "relaxed_in": "r²SCAN+rVV10", "starting_structure": "a calculated one from the Alexandria database"}, "values": {"band_gap_eV": 4.99, "gap_type": "indirect", "valence_top_at": "K", "conduction_bottom_at": "A", "least_direct_gap_eV": 5.34, "least_direct_gap_at": "M", "band_gap_with_spin_orbit_eV": 4.3, "least_direct_gap_with_spin_orbit_eV": 4.71}, "ground_state": {"method": "r²SCAN+rVV10", "program": "dft", "energy_above_hull_meV_per_atom": 37, "band_gap_eV": 4.55, "band_gap_with_spin_orbit_eV": 3.79, "magnetic_order": "none"}, "run_times": {"this_property": ["HSE06 single point with band energies, 2 runs (15 atoms, 18 k-points): 21 s (bands at 2 k-points) and 21 s (bands at 1 k-point) on 16 vCPUs (Intel Xeon).", "HSE06+SOC single point with band energies (15 atoms, 18 k-points, bands at 1 k-point): 63 s on 32 vCPUs (Intel Xeon).", "Together these used 45 vCPU-minutes."]}}